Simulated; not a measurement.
{"formula": "YZn3N3", "space_group": "P6_3/mmc", "property": "point defect", "of": {"defect": "C on N's site", "site": ["N", "4f", "1/3", "2/3", 0.0802]}, "method": {"name": "HSE06 supercell at one k-point, with the atoms held where r²SCAN left them after a search in PBEsol, and corrected for its size", "program": "VASP 6.6.1, with our DFT code for the band gap and the permittivities, and pydefect 0.10.1 for the correction", "known_error": "Only two deep acceptors' levels were checked, which were 0.06 and 0.13 eV deeper than measured."}, "notes": ["Charges from +1 to −1 were calculated, in a supercell of 126 atoms whose images lie 10.2 Å apart. There, at one mean-value k-point, away from Γ, VASP relaxed eleven defect structures with PBEsol, and then, with r²SCAN, the best at each charge that the defect held. A relaxation stops, often at its first step in the second functional, once it is predicted to gain under 4 meV more in the first or 8 meV in the second, and that gain is counted. One that runs out of steps may have up to 50 meV left. The size correction (after Kumagai and Oba) uses a static permittivity of 21 to 22 by axis. Of two sites it is on the one that is lowest at a charge of −1, by 0.01 eV in PBEsol. Its other charges were started only there, and on another site its levels may differ.", "Only the nearest neighbours are listed, so longer bonds may be left out."], "caution": "Some of these results are doubtful; see the notes after them.", "values": {"host_band_gap_eV": 1.84, "stable_charges": [0, -1], "transition_levels": [{"charges": "0/-1", "above_valence_band_eV": null, "below_conduction_band_eV": null}]}, "structure": {"cell": {"a": 3.4, "c": 17.219}, "sites": [["Y", "2a", 0, 0, 0], ["Zn", "2c", "1/3", "2/3", 0.25], ["Zn", "4f", "1/3", "2/3", 0.6329], ["N", "2d", "1/3", "2/3", 0.75], ["N", "4f", "1/3", "2/3", 0.0802]], "relaxed_in": "r²SCAN", "starting_structure": "a guess, made by putting other elements into a structure that a learned potential had relaxed, and scaling its cell"}, "ground_state": {"method": "r²SCAN", "program": "our DFT code", "energy_above_hull_meV_per_atom": 0, "magnetic_order": "none"}, "notes_on_the_results": {"notes": ["VASP then ran HSE06 on two of the defect's structures and on the perfect cell, with the atoms held. Those are the states that were stable in r²SCAN or might become so, and the hybrid hasn't tested any other charge. The valence-band top is the perfect cell's highest level, moved by r²SCAN's step from its k-point to the true top, and the gap of 1.8 eV is HSE06's by our DFT code.", "A carrier is widely spread in the hybrid. In so small a cell its exchange with itself and the size correction then make its level too deep, so that isn't settled. In our tests such acceptors came out 0.15 to 0.35 eV deeper than measured.", "As the Fermi level rises through the gap, the defect's charge goes from 0 to −1. (0/−1) isn't settled, and came out 0.05 eV above the valence-band top and 1.79 eV below the conduction-band bottom. No positive state was found to be stable in the gap.", "Counting from the valence-band top, the study from r²SCAN's energies, in the same gap, has (0/−1) shallow, about 0.026 eV from the valence-band top by a hydrogen-like model.", "At a charge of −1, it has 3 Zn at 2.09 Å and 3 Y at 2.42 Å, where N had 3 Zn at 2.16 Å and 3 Y at 2.40 Å. At a charge of 0, with one unpaired electron, it has 3 Zn at 2.09 Å and 3 Y at 2.43 Å, where N had 3 Zn at 2.16 Å and 3 Y at 2.40 Å.", "At a charge of 0 a carrier has a wide orbital, which in so small a cell gains up to 0.08 eV too much by exchange with itself, so it may be bound that much less.", "The remaining notes are on the crystal's structure and ground state.", "At its size, the gap in r²SCAN is typically 20 to 40% too narrow, by our tests, and can be under half the real one."]}, "run_times": {"this_property": ["Our DFT code, r²SCAN single point (14 atoms, 98 k-points): 8 s on 4 vCPUs (AMD EPYC).", "Our DFT code, HSE06 single point (14 atoms, 128 k-points): 29 s on 16 vCPUs (AMD EPYC).", "Our DFT code, r²SCAN single point with band energies (14 atoms, 162 k-points, bands at 4 k-points): 10 s on 4 vCPUs (AMD EPYC).", "Our DFT code, r²SCAN DFPT Γ-point phonons, permittivity and Born charges with their ground state (14 atoms, 162 k-points, 507-point k-mesh for the density and further k-points of its own for the field's response): 88 s on 16 vCPUs (AMD EPYC).", "pydefect, finite-size charge corrections, 13 runs: 2 to 3 s each on 4 vCPUs, summing to 34 s.", "Its runs, timed or not, include those on the perfect crystal, and the semilocal search for the defect's structures."]}}